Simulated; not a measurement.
{"formula": "ZrPtAl2", "space_group": "Pnma", "property": "Bader charges", "method": {"name": "r²SCAN, with Bader's analysis of the density", "program": "our DFT code", "known_error": "In our tests on over 100 crystals, our DFT code's and VASP's mean charges of an element differed by 0.01 e in the median, and by about 0.3 e at most, in perchlorates, where our DFT code's match a calculation with all the electrons."}, "notes": ["Sites are numbered by element in the order of the structure's list, and are given only where an element's atoms differ by 0.05 e or more.", "A Bader charge is not an oxidation state: in a salt it's usually smaller, and in an alloy it also counts how the atoms share the space.", "Our own script averages the atoms' charges, and gives any maximum of the density on a bond between two like atoms of a non-metal or metalloid to those atoms.", "Electrons between the atoms, as in an electride, count as an atom's unless the density has a maximum there.", "The values leave out spin–orbit coupling."], "caution": "The crystal's structure or ground state is in some doubt; see the notes after the results.", "structure": {"cell": {"a": 6.495, "b": 4.177, "c": 9.952}, "sites": [["Zr", "4c", 0.2436, 0.25, 0.1739], ["Pt", "4c", 0.433, 0.25, 0.9026], ["Al", "4c", 0.061, 0.25, 0.8363], ["Al", "4c", 0.2748, 0.25, 0.4633]], "relaxed_in": "r²SCAN", "starting_structure": "a calculated one from the Alexandria database"}, "values": {"mean_charges_e": {"Zr": 1.43, "Pt": -3.19, "Al": 0.88}, "charges_of_unlike_sites_e": {"Al1": 0.7, "Al2": 1.06}, "mean_basin_volumes_Å3": {"Zr": 15.2, "Pt": 29.5, "Al": 11.4}}, "ground_state": {"method": "r²SCAN", "program": "our DFT code", "energy_above_hull_meV_per_atom": 79, "magnetic_order": "none"}, "notes_on_the_results": {"notes": ["The remaining notes are on the crystal's structure and ground state.", "Another structure of this formula, one from OQMD in space group Cmcm, lies 50 meV per atom below the crystal."]}, "run_times": {"this_property": ["Our DFT code, r²SCAN single point with Bader charges (16 atoms, 324 k-points): 48 s on 16 vCPUs (Intel Xeon)."]}}